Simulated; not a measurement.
{"formula": "Rb2Zn2SnTe4", "space_group": "C2/m", "property": "Bader charges", "method": {"name": "r²SCAN+rVV10, with Bader's analysis of the density", "program": "our DFT code", "known_error": "In our tests on over 100 crystals, our DFT code's and VASP's mean charges of an element differed by 0.01 e in the median, and by about 0.3 e at most, in perchlorates, where our DFT code's match a calculation with all the electrons."}, "notes": ["A Bader charge is not an oxidation state: in a salt it's usually smaller, and in an alloy it also counts how the atoms share the space.", "Our own script averages the atoms' charges, and gives any maximum of the density on a bond between two like atoms of a non-metal or metalloid to those atoms.", "The values leave out spin–orbit coupling.", "The remaining notes are on the crystal's structure and ground state.", "Without spin–orbit coupling, a narrow gap in r²SCAN+rVV10 of a compound of Sb, Te, Hg or Tl can be too wide as well as too narrow."], "structure": {"cell": {"a": 16.76, "b": 4.458, "c": 8.583, "beta": 109.8}, "sites": [["Rb", "4i", 0.1297, 0, 0.5477], ["Zn", "4i", 0.3287, 0, 0.0254], ["Sn", "2a", 0, 0, 0], ["Te", "4i", 0.2037, 0, 0.1695], ["Te", "4i", 0.4789, 0, 0.2452]], "relaxed_in": "r²SCAN+rVV10", "starting_structure": "a calculated one from the Alexandria database"}, "values": {"mean_charges_e": {"Rb": 0.79, "Zn": 0.58, "Sn": 0.77, "Te": -0.87}, "mean_basin_volumes_Å3": {"Rb": 30.0, "Zn": 16.6, "Sn": 24.9, "Te": 45.6}}, "ground_state": {"method": "r²SCAN+rVV10", "program": "our DFT code", "energy_above_hull_meV_per_atom": 20, "magnetic_order": "none"}, "run_times": {"this_property": ["Our DFT code, r²SCAN+rVV10 single point with Bader charges (9 atoms, 144 k-points): 17 s on 16 vCPUs (Intel Xeon)."]}}